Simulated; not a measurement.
{"formula": "Fe2HfSn", "space_group": "Fm-3m", "property": "Mössbauer parameters", "of": {"nucleus": "119Sn"}, "method": {"name": "r²SCAN", "program": "dft", "known_error": "In our tests its isomer shifts missed 27 measured ones by 0.12 mm/s on average, and its splittings were typically a quarter off, and too large for tin(II)."}, "notes": ["The parameters are for atoms at rest. Velocities are for the γ ray of 23.87 keV. The splitting has the sign of eQVzz, for the excited level's tabulated quadrupole moment Q of −132 mb (Stone, IAEA, INDC(NDS)-0833, 2021).", "The hyperfine field rests on the calculated magnetic order, leaves out its orbital and dipolar parts, and isn't given as a value. At Sb in Pd₂MnSb it was 15% too large (Phys. Rev. C 13, OSTI 7362589).", "The isomer shift is against CaSnO₃ or SnO₂, from the density at the nucleus by a straight line that is fitted to the measured shifts of 27 sites. How well it ranks similar crystals hasn't been tested.", "Spin–orbit coupling is left out, which can move the gradients at and beside Hf and Sn. In our tests it moved some heavy elements' by next to nothing, and Bi's in Bi₂Se₃ by over half.", "The gradients are those of the magnetic state, whose order, uneven filling of the orbitals or slight distortion can give a site a gradient or an asymmetry that the structure's symmetry forbids.", "The remaining notes are on the crystal's structure and ground state.", "r²SCAN puts the magnetic metals Cr, Fe and Co too low in energy beside many of their compounds, so one that has been made can seem unstable, most of all where that element is among its competing phases. r²SCAN puts grey tin, the reference for Sn, about 0.1 eV per atom too far below white tin, the metal (against the real difference in Mehl et al., arXiv:2010.07168). So a metal's formation energy can be about 0.1 eV too high for each Sn atom, as our fit to measured intermetallics also finds, with a wide scatter. That changes its energy above the hull only where elemental Sn is a competing phase.", "r²SCAN can give a metal moments that are too large, or that the real one lacks, and can choose the wrong order."], "caution": "The crystal's structure or ground state is in some doubt; see the notes after the results.", "structure": {"cell": {"a": 6.3}, "sites": [["Fe", "8c", 0.25, 0.25, 0.25], ["Hf", "4a", 0, 0, 0], ["Sn", "4b", 0.5, 0.5, 0.5]], "relaxed_in": "r²SCAN", "starting_structure": "a calculated one from the Open Quantum Materials Database"}, "values": {"sites": {"Sn": {"isomer_shift_mm_per_s": 1.21, "quadrupole_splitting_mm_per_s": -0.04, "Vzz_1e21_V_per_m2": 0.44, "asymmetry": 0, "Vzz_axis": "along ⟨100⟩", "contact_hyperfine_field_T": null}}}, "ground_state": {"method": "r²SCAN", "program": "dft", "energy_above_hull_meV_per_atom": 111, "magnetic_order": "antiferromagnetic"}, "notes_on_the_results": {"notes": ["At Sn the calculation gives a contact hyperfine field of zero.", "By Löwdin's projections, Sn's valence shell holds 1.27 s and 3.23 p electrons, of which the p orbital along the axis of Vzz holds 1.07 electrons, and the two across it 1.08 each on average. These counts move charge from anions to cations, so they compare only between sites with like neighbours, and to about 0.03 electron. In our tests an imbalance of under 0.2 electron followed the gradient poorly. In a few test crystals an s electron was worth about +3.6 mm/s of shift, and a p electron −0.4.", "The structure's symmetry would allow no gradient at Sn, but the magnetic order, or a distortion too slight to be shown, breaks that symmetry.", "The remaining notes are on the crystal's structure and ground state.", "In its magnetic order, a distortion strains the crystal by up to 1.2%, which is averaged out in the structure that is given."]}, "run_times": {"this_property": ["r²SCAN single point with electric field gradients, 2 runs (8 atoms, spin-polarised): 28 s (1,372 k-points) and 46 s (3,042 k-points) on 16 vCPUs (AMD EPYC).", "r²SCAN single point (8 atoms, 720 k-points, spin-polarised): 52 s on 4 vCPUs (AMD EPYC).", "Together these used 23 vCPU-minutes."]}}